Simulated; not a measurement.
{"material": "amorphous Ta₀.₈Hf₀.₂O₂.₀₆N₀.₂₃ on 4H-SiC", "family": "amorphous insulators on GaN and silicon carbide", "design": {"channel": "4H-SiC", "host": "Ta", "guest": "Hf", "share": 0.2, "nitrogen": 0.1}, "what": "one cell of amorphous Ta₀.₈Hf₀.₂O₂.₀₆N₀.₂₃", "formula": "Hf6Ta24N6O63", "method": "Quenched from the melt with the learned potential PET-MAD, which also gave the vibrations, and relaxed with its cell in r²SCAN (our DFT code). The gap with vibrations is from one snapshot, so its difference from the gap at rest is noisy. A gap is at Γ. It passes over one filled level for every 20 anions, and up to as many empty ones that are spread over fewer than ten atoms. The optical permittivity is from r²SCAN in VASP.", "check_against_measurements": {"summary": "Barriers for holes were compared with 18 photoemission values from three groups, mostly of simple oxides on GaN. A change of insulator within one group's values was 0.63 eV off, against 1.03 eV for predicting no change, but among the metal oxides alone it was hardly better than predicting no change. Barriers for electrons failed the same check (1.6 eV off, no better than no change), and oxynitrides, the interface's own dipole and the other properties are unchecked.", "properties": {"barrier for holes": {"bar": "missed, with an error in a change of 0.63 eV, where 0.5 was allowed and predicting no change gives 1.03", "least_change_taken_as_resolved": "0.65 eV"}}, "failed": {"barrier for electrons": "an error in a change of 1.63 eV, against a bar of 0.50 and 1.60 for predicting no change"}}, "known_limit": "Against 12 measured cases on GaN and SiC, ten of this method's conduction edges were within about 0.8 eV, as often high as low. MgO's was about 3 eV too low, and that of an oxide of Al and Ti 1.5 eV too high. So a change in the barrier for electrons between insulators was no better than predicting none.", "caveats": ["By our own rule, a cell is partly crystallised if its cations' strongest Bragg peak is over half a perfect crystal's. Glassy ones have 0.15 to 0.4 of it, and some lie between.", "The hybrid's gaps of these glasses can miss those of real films by about 2 eV either way. Silica's is 9.9 eV against a measured 8.9 (Afanas'ev and Stesmans, 2000), and MgO's barriers on GaN are 2.3 eV for holes and 0.1 for electrons, against a measured 1.2 and 2.8 (Supardan and colleagues, 2019)."], "quench_ps": 13.8, "partly_crystallised": false, "density_g_cm3": 7.108, "optical_permittivity_zz": 4.027, "gap_ev": {"r2scan": 3.554, "hse06": 4.494, "dielectric_dependent_pbe0": 5.239, "dielectric_dependent_pbe0_with_vibrations": 5.096}, "cations": {"Hf": {"anions_around": 5.833, "median_bond_angstrom": 2.095}, "Ta": {"anions_around": 5.625, "median_bond_angstrom": 1.956}}, "largest_force_left_ev_angstrom": 0.057, "structure_from_learned_potential": {"lattice_angstrom": [[11.523, 0.0, 0.0], [0.0, 11.523, 0.0], [0.0, 0.0, 11.523]], "sites_fractional": [["Hf", 0.8603, 0.0401, 0.433], ["Ta", 0.9183, 0.8545, 0.6215], ["Hf", 0.0186, 0.3089, 0.8895], ["Ta", 0.2772, 0.4482, 0.7233], ["Ta", 0.8956, 0.3467, 0.5758], ["O", 0.5994, 0.9747, 0.1335], ["O", 0.2314, 0.4519, 0.0951], ["Ta", 0.3293, 0.8543, 0.4258], ["O", 0.9205, 0.4981, 0.6657], ["O", 0.1191, 0.5623, 0.3715], ["O", 0.9048, 0.8684, 0.457], ["O", 0.4885, 0.388, 0.903], ["O", 0.2013, 0.1281, 0.2037], ["Ta", 0.6205, 0.5031, 0.6395], ["O", 0.0362, 0.7448, 0.6653], ["O", 0.3329, 0.2809, 0.6804], ["O", 0.7293, 0.7559, 0.1443], ["O", 0.077, 0.2633, 0.0471], ["O", 0.6997, 0.4469, 0.0371], ["O", 0.6471, 0.3111, 0.2298], ["O", 0.5337, 0.0265, 0.7078], ["O", 0.0301, 0.4943, 0.9005], ["Hf", 0.9187, 0.105, 0.7283], ["O", 0.0785, 0.3553, 0.2735], ["Ta", 0.4388, 0.9249, 0.7967], ["N", 0.1509, 0.5446, 0.6783], ["Ta", 0.708, 0.7286, 0.8181], ["Ta", 0.2273, 0.6991, 0.7122], ["O", 0.8629, 0.4261, 0.1953], ["O", 0.578, 0.8024, 0.7336], ["O", 0.7186, 0.8549, 0.9255], ["O", 0.4193, 0.3165, 0.1567], ["O", 0.0184, 0.1126, 0.3601], ["O", 0.3668, 0.5243, 0.2967], ["N", 0.4705, 0.5254, 0.0886], ["Ta", 0.5865, 0.5113, 0.9514], ["Ta", 0.7245, 0.6774, 0.283], ["O", 0.9248, 0.4253, 0.433], ["O", 0.8751, 0.6308, 0.3191], ["O", 0.6211, 0.5518, 0.2756], ["Ta", 0.5215, 0.4135, 0.2482], ["O", 0.1425, 0.6823, 0.8609], ["O", 0.4793, 0.4254, 0.6444], ["O", 0.4806, 0.8759, 0.9443], ["Ta", 0.1509, 0.5675, 0.0124], ["Ta", 0.7867, 0.3033, 0.0966], ["Ta", 0.9734, 0.4946, 0.2863], ["O", 0.8692, 0.6754, 0.8362], ["Ta", 0.3572, 0.3719, 0.0111], ["O", 0.2132, 0.0886, 0.6403], ["O", 0.2987, 0.2421, 0.9455], ["Ta", 0.0584, 0.215, 0.2021], ["O", 0.387, 0.9303, 0.2981], ["O", 0.0459, 0.5735, 0.1341], ["O", 0.4593, 0.8612, 0.5181], ["O", 0.6852, 0.1798, 0.0658], ["O", 0.3157, 0.8415, 0.7273], ["Ta", 0.4137, 0.2976, 0.5306], ["Ta", 0.1128, 0.114, 0.5147], ["O", 0.2982, 0.2079, 0.4469], ["N", 0.7225, 0.9739, 0.5565], ["N", 0.6563, 0.5559, 0.7921], ["O", 0.6699, 0.7833, 0.3868], ["O", 0.8222, 0.1874, 0.5507], ["O", 0.3004, 0.4518, 0.5249], ["Hf", 0.2349, 0.1687, 0.7901], ["O", 0.2259, 0.9845, 0.4359], ["Ta", 0.6076, 0.8381, 0.0505], ["O", 0.3113, 0.7207, 0.3226], ["O", 0.8595, 0.3073, 0.9557], ["O", 0.3565, 0.6081, 0.7333], ["O", 0.2617, 0.684, 0.0668], ["O", 0.6039, 0.633, 0.549], ["N", 0.993, 0.0234, 0.5834], ["O", 0.6042, 0.6806, 0.9571], ["O", 0.8972, 0.2014, 0.1712], ["O", 0.4897, 0.3742, 0.4023], ["O", 0.2556, 0.7145, 0.5291], ["Ta", 0.658, 0.1038, 0.6316], ["Hf", 0.325, 0.0943, 0.3124], ["Hf", 0.6277, 0.8152, 0.5558], ["O", 0.4856, 0.1414, 0.2938], ["O", 0.747, 0.1291, 0.762], ["O", 0.7318, 0.3981, 0.583], ["O", 0.1595, 0.337, 0.7816], ["O", 0.9213, 0.289, 0.7354], ["N", 0.7408, 0.076, 0.3138], ["O", 0.4949, 0.7571, 0.1566], ["Ta", 0.3832, 0.6447, 0.1675], ["Ta", 0.6275, 0.1192, 0.2142], ["O", 0.2774, 0.4829, 0.8934], ["Ta", 0.2638, 0.5767, 0.4241], ["O", 0.5423, 0.2025, 0.5531], ["Ta", 0.996, 0.5953, 0.7658], ["O", 0.7793, 0.7594, 0.65], ["O", 0.0599, 0.1382, 0.8335], ["O", 0.8962, 0.935, 0.7628], ["O", 0.3429, 0.0422, 0.8441], ["O", 0.048, 0.2599, 0.5483]]}, "structure_after_r2scan": {"lattice_angstrom": [[11.5, 0.133, 0.183], [0.133, 11.782, 0.327], [0.183, 0.327, 11.23]], "sites_fractional": [["Hf", 0.8618, 0.0474, 0.4238], ["Ta", 0.9238, 0.8562, 0.624], ["Hf", 0.0078, 0.3158, 0.8778], ["Ta", 0.2807, 0.4497, 0.716], ["Ta", 0.8869, 0.3338, 0.579], ["O", 0.6009, 0.9717, 0.1164], ["O", 0.2301, 0.4433, 0.1005], ["Ta", 0.323, 0.8586, 0.4174], ["O", 0.9338, 0.4703, 0.6839], ["O", 0.1052, 0.5679, 0.3784], ["O", 0.9213, 0.8849, 0.456], ["O", 0.491, 0.3936, 0.9038], ["O", 0.219, 0.1567, 0.2022], ["Ta", 0.6145, 0.5078, 0.6388], ["O", 0.0376, 0.7412, 0.6582], ["O", 0.3391, 0.2818, 0.688], ["O", 0.7311, 0.7538, 0.1375], ["O", 0.0733, 0.2776, 0.0408], ["O", 0.67, 0.4357, 0.0716], ["O", 0.6605, 0.2929, 0.2445], ["O", 0.5349, 0.0219, 0.7033], ["O", 0.0339, 0.493, 0.9034], ["Hf", 0.9288, 0.0789, 0.7657], ["O", 0.0761, 0.3622, 0.2762], ["Ta", 0.4336, 0.9228, 0.7918], ["N", 0.156, 0.552, 0.6654], ["Ta", 0.7039, 0.723, 0.8106], ["Ta", 0.2302, 0.7022, 0.7102], ["O", 0.8592, 0.4314, 0.1994], ["O", 0.5717, 0.7968, 0.7258], ["O", 0.7111, 0.8495, 0.9101], ["O", 0.437, 0.3136, 0.1584], ["O", 0.0287, 0.1184, 0.3599], ["O", 0.3481, 0.5326, 0.3033], ["N", 0.4597, 0.5274, 0.0893], ["Ta", 0.58, 0.5127, 0.9598], ["Ta", 0.717, 0.6773, 0.2835], ["O", 0.9168, 0.4274, 0.4398], ["O", 0.8674, 0.6311, 0.3202], ["O", 0.6176, 0.5523, 0.278], ["Ta", 0.5447, 0.4093, 0.2349], ["O", 0.1386, 0.6755, 0.8584], ["O", 0.4714, 0.4349, 0.6404], ["O", 0.4736, 0.8641, 0.9416], ["Ta", 0.1527, 0.5605, 0.0113], ["Ta", 0.7926, 0.3058, 0.1074], ["Ta", 0.9681, 0.4981, 0.2874], ["O", 0.8641, 0.6633, 0.8221], ["Ta", 0.3588, 0.368, 0.0146], ["O", 0.2075, 0.101, 0.6512], ["O", 0.3083, 0.2402, 0.9525], ["Ta", 0.0683, 0.2287, 0.2028], ["O", 0.3696, 0.9368, 0.2783], ["O", 0.0431, 0.5724, 0.135], ["O", 0.4579, 0.8615, 0.5006], ["O", 0.7026, 0.1831, 0.0611], ["O", 0.3116, 0.8422, 0.7248], ["Ta", 0.4165, 0.302, 0.5284], ["Ta", 0.1092, 0.1167, 0.5225], ["O", 0.312, 0.2108, 0.4495], ["N", 0.719, 0.9801, 0.5443], ["N", 0.6473, 0.5585, 0.7917], ["O", 0.6703, 0.7937, 0.3759], ["O", 0.8061, 0.1959, 0.5309], ["O", 0.2968, 0.4465, 0.5226], ["Hf", 0.2371, 0.1731, 0.8024], ["O", 0.2315, 0.9949, 0.4453], ["Ta", 0.6047, 0.8332, 0.0463], ["O", 0.2977, 0.7276, 0.3195], ["O", 0.8521, 0.3433, 0.9568], ["O", 0.3575, 0.6076, 0.729], ["O", 0.2574, 0.6768, 0.0623], ["O", 0.6169, 0.6393, 0.5434], ["N", 0.985, 0.0313, 0.5974], ["O", 0.6113, 0.6748, 0.9637], ["O", 0.9047, 0.2081, 0.1822], ["O", 0.494, 0.3777, 0.3926], ["O", 0.2504, 0.725, 0.5278], ["Ta", 0.6657, 0.1041, 0.6294], ["Hf", 0.3352, 0.1017, 0.3142], ["Hf", 0.6277, 0.8248, 0.5451], ["O", 0.5016, 0.1227, 0.3015], ["O", 0.7542, 0.1038, 0.7643], ["O", 0.7295, 0.401, 0.5995], ["O", 0.1576, 0.3406, 0.7775], ["O", 0.9122, 0.2587, 0.7382], ["N", 0.7575, 0.0485, 0.2884], ["O", 0.4943, 0.7507, 0.1605], ["Ta", 0.374, 0.6476, 0.1722], ["Ta", 0.6375, 0.1037, 0.2025], ["O", 0.2765, 0.4772, 0.8907], ["Ta", 0.2477, 0.5833, 0.4325], ["O", 0.5478, 0.2122, 0.5621], ["Ta", 0.9993, 0.5855, 0.7599], ["O", 0.7805, 0.7717, 0.6423], ["O", 0.0635, 0.1405, 0.8574], ["O", 0.9107, 0.9123, 0.7805], ["O", 0.3382, 0.0361, 0.8466], ["O", 0.0446, 0.2609, 0.5435]]}, "run_times": ["r²SCAN and HSE06 on the channel's crystal in our DFT code (8 atoms): 8 s on 16 vCPUs (Intel Xeon).", "melt, quench and vibrations of the glass with PET-MAD, 6 runs (99 atoms): 874 to 940 s each on 4 vCPUs (Intel Xeon).", "r²SCAN relaxation of the glass in our DFT code, 6 runs (99 atoms): 133 to 1,050 s each on 16 vCPUs (AMD EPYC, Intel Xeon).", "levels of the glass in our DFT code, once with HSE06 and twice with dielectric-dependent PBE0, 6 runs (99 atoms): 275 to 479 s each on 16 vCPUs (AMD EPYC, Intel Xeon).", "melt and quench of the insulator on the channel with PET-MAD, 10 runs (278 atoms): 1,269 to 2,013 s each on 16 vCPUs (AMD EPYC).", "r²SCAN relaxation of the stack in our DFT code, 10 runs (374 atoms): 279 to 721 s each on 16 vCPUs (AMD EPYC, Intel Xeon)."]}